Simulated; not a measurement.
{"formula": "K2Fe(SeO4)2·2H2O", "space_group": "P-1", "property": "relaxed structure and formation energy", "method": {"name": "r²SCAN+U (U = 2.5 eV on Fe)", "program": "dft", "known_error": "On oxides and halides with a U in our tests, it missed measured formation enthalpies by 0.03 eV per atom and volumes by 1% on average. Its competing phases and elements may have used any of our builds. Put on one zero, their energies agreed within 0.13 meV per atom in nine of ten, but about one magnetic run in fifty ended in another state."}, "notes": ["The energies of the metals with a U, and of O₂, F₂ and Cl₂, each have a shift that is fitted to measured formation enthalpies.", "The formation energy leaves out zero-point energy, which matters with so much hydrogen.", "A label such as H1 counts that element's sites, in the structure's order.", "The formation energy is relative to bcc K, Fe's fitted energy, H₂ molecules, trigonal Se and O₂'s fitted energy.", "Our list of phases has no other structure of this formula, so none was compared.", "Its gap is called direct or indirect in the zone of the magnetic cell, which is twice as large as the crystal's primitive cell and folds its bands.", "In our tests on oxides, the gap in r²SCAN with a U missed measured ones by 0.5 eV on average, and was about as often too wide as too narrow.", "r²SCAN+U can choose the wrong magnetic order, or give one to a crystal that really has none."], "caution": "Some of these results are doubtful; see the notes after them.", "structure": {"cell": {"a": 5.605, "b": 6.526, "c": 7.471, "alpha": 110.66, "beta": 96.85, "gamma": 105.08}, "sites": [["K", "2i", 0.281, 0.681, 0.2611], ["Fe", "1a", 0, 0, 0], ["H", "2i", 0.132, 0.9868, 0.6824], ["H", "2i", 0.15, 0.156, 0.394], ["Se", "2i", 0.3635, 0.6939, 0.7725], ["O", "2i", 0.0352, 0.009, 0.2936], ["O", "2i", 0.146, 0.7233, 0.9054], ["O", "2i", 0.2701, 0.4251, 0.6135], ["O", "2i", 0.3671, 0.2553, 0.0753], ["O", "2i", 0.397, 0.8765, 0.6644]], "relaxed_in": "r²SCAN+U (U = 2.5 eV on Fe)", "before_relaxation": {"source": "a calculated one from the Open Quantum Materials Database", "space_group": "P-1", "cell": {"a": 5.484, "b": 6.489, "c": 7.252, "alpha": 109.11, "beta": 96.22, "gamma": 106.17}, "sites": [["K", "2i", 0.2964, 0.6816, 0.2535], ["Fe", "1a", 0, 0, 0], ["H", "2i", 0.1213, 0.9707, 0.6653], ["H", "2i", 0.1773, 0.1486, 0.3956], ["Se", "2i", 0.3525, 0.6878, 0.7695], ["O", "2i", 0.0423, 0.0066, 0.2991], ["O", "2i", 0.1187, 0.7109, 0.9006], ["O", "2i", 0.2633, 0.4174, 0.6099], ["O", "2i", 0.3757, 0.2537, 0.0633], ["O", "2i", 0.391, 0.874, 0.6528]]}}, "values": {"formation_energy_eV_per_atom": -1.319, "energy_above_hull_meV_per_atom": 20, "band_gap_eV": 2.48, "gap_is_direct": false, "least_direct_gap_eV": 2.49, "density_g_per_cm3": 3.15, "volume_Å3_per_atom": 12.64, "magnetic_order": "antiferromagnetic", "kind_of_order_is_decided_in_this_method": true, "net_moment_μB_per_formula_unit": 0.0, "dimensions_of_bonding": 3, "is_polar": false, "nearest_neighbours_Å": {"H–O": 0.98, "Se–O": 1.63, "Fe–O": 2.11, "K–O": 2.74}, "neighbours": {"K": "9 O (7 at 2.74 to 2.91 and 2 at 3.31 to 3.45 Å) [1 more O at 3.58 Å]", "Fe": "6 O (2 at 2.11, 2 at 2.15 and 2 at 2.16 Å) [FeO₆ octahedron]", "H1 and H2": "1 O at 0.98 Å, facing 1 O at 1.81 to 1.82 Å (O–H···O 156 to 161°)", "Se": "4 O at 1.63 to 1.67 Å [SeO₄ tetrahedron]", "O1": "2 H at 0.98 Å (103° apart), 1 Fe at 2.16 Å and 1 K at 2.79 Å", "O2": "1 Se at 1.67 Å, 1 Fe at 2.11 Å (Se–O–Fe 128°) and 2 K at 2.80 and 2.82 Å", "O3": "1 Se at 1.63 Å and 2 K at 2.91 and 3.31 Å", "O4": "1 Se at 1.66 Å, 1 Fe at 2.15 Å (Se–O–Fe 131°) and 2 K at 2.83 and 3.45 Å", "O5": "1 Se at 1.64 Å and 2 K at 2.74 and 2.80 Å"}, "shortest_distances_of_other_pairs_Å": {"K–Se": 3.5, "K–Fe": 3.8}, "lowest_mixture_of_other_formulas": [{"formula": "K3(HSeO4)(SeO4)", "space_group": "Cc", "share_of_atoms": 0.368, "formation_energy_eV_per_atom": -1.461, "structure_is_from": "the Materials Project"}, {"formula": "KFe3(SeO4)2(OH)6", "space_group": "R-3m", "share_of_atoms": 0.342, "formation_energy_eV_per_atom": -1.305}, {"formula": "H2O", "space_group": "Cmc2_1", "share_of_atoms": 0.158, "formation_energy_eV_per_atom": -1.094, "structure_is_from": "the Materials Project"}, {"formula": "KFe(SeO3)2", "space_group": "Pnma", "share_of_atoms": 0.132, "formation_energy_eV_per_atom": -1.384, "structure_is_from": "the Materials Project"}], "energy_above_that_mixture_meV_per_atom": 20}, "notes_on_the_results": {"notes": ["DFT reaches this structure both by itself and after a learned potential has taken the relaxation's first steps. No distortion of lower symmetry was looked for, except any that an order of spins or orbitals brings, so the crystal may be unstable against one.", "The hull is built from a list of measured and predicted phases of these elements, in the same method. Most of those were relaxed by a learned potential and then loosely by DFT, which in a few left the potential's cell as it was. Where a further search of such a phase's structure and magnetic order ended lower and lowers the hull, that result counts.", "Through its 6 O, Fe shares corners with 4 Se. Through its 4 O, Se shares corners with 2 Fe. That count leaves out K.", "Occupations of the d shells' natural orbitals, out of 1 for each spin, with U = 2.5 eV on Fe: Fe, majority 1.00 × 3, 0.99 × 2 and minority 0.98, 0.11, 0.08, 0.03, 0.02.", "The electrons with a U may settle in several states, and this is the lowest that a search found in this cell."]}, "run_times": {"relaxation_and_ground_state": ["The learned potential PET-OMat, first guess at the structure, which DFT may not use (19 atoms): 15 s on 4 vCPUs (AMD EPYC).", "r²SCAN+U single point, 24 runs (spin-polarised): from 5 s (19 atoms, 45 k-points) to 35 s (19 atoms, 200 k-points) on 16 vCPUs, summing to 4.3 min.", "r²SCAN+U single point (19 atoms, 36 k-points, light settings): 8 s on 4 vCPUs (Intel Xeon).", "r²SCAN+U search for the lowest filling of the orbitals, 2 runs (19 atoms, 12 k-points, spin-polarised, light settings): 23 s to 2.2 min each on 4 vCPUs (Intel Xeon).", "r²SCAN+U search for the lowest filling of the orbitals (38 atoms, 8 k-points, spin-polarised, light settings): 8 s on 16 vCPUs (AMD EPYC).", "r²SCAN+U relaxation, 2 runs (19 atoms, spin-polarised): 30 s (45 k-points, 8 steps) and 38 s (36 k-points, 6 steps) on 16 vCPUs (Intel Xeon).", "r²SCAN+U single point with band energies, 2 runs (38 atoms, 100 k-points, spin-polarised): 31 s (bands at 30 k-points) and 1.9 min (bands at 107 k-points) on 16 vCPUs.", "Together these used 2.3 vCPU-hours."]}}